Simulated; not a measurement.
{"title": "Later ligand exchange, on amorphous SiO₂ with 4.1 OH per nm²: first GeI₄ binds at O–H and loses I as HI; and in this step the grafted group loses I as HI to another O–H", "sort": "later ligand exchange", "process": "Steps of this sort occur in a precursor's half-cycle of atomic layer deposition. These molecules and this surface are one of many combinations that were calculated for comparison, and need not be a working process.", "equation": "O–H* + O–GeI₃* → (O)₂GeI₂* + HI", "notation": "A star marks what is bound to the surface. The atoms before a grafted atom count the surface's hydrogens that its ligands have taken, and it may be bonded to more.", "surface": "amorphous SiO₂ with 4.1 OH per nm², carrying the product of O–H* + GeI₄ → O–GeI₃* + HI. Its Ge atom is bonded to one O of the face's own", "molecules": ["GeI₄, germanium tetraiodide", "HI, hydrogen iodide"], "series": [{"series": "on amorphous SiO₂ with 4.1 OH per nm²: first MI₄ binds at O–H and loses I as HI; and in this step the grafted group loses I as HI to another O–H", "what_changes": "the central atom M", "here": "Ge"}, {"series": "on amorphous SiO₂ with 4.1 OH per nm²: first GeL₄ binds at O–H and loses L as HL; and in this step the grafted group loses L as HL to another O–H", "what_changes": "the ligand L", "here": "I"}], "method": {"slab": "The slab was cut from a glass that the learned potential PET-MAD-S 1.6 quenched from the melt, and that r²SCAN+rVV10 relaxed to zero stress. Its lower part is held, and the cut bonds there are capped with H or OH. That potential chose which silanols to condense, and annealed the top, and r²SCAN+rVV10 then chose among several forms. This is one patch of 1.5 nm² of one glass, whose sites differ from each other and from other patches'. It has strained small rings, and hollows about 5 Å deep. The first exchange was kept to silanols with another Si's within 3.2 Å, so that a second is in reach. For this record DFT relaxed all but the 34 held atoms of the slab's 104 (GeSi₂₉H₁₁O₆₀I₃), in a periodic cell of 12.05 by 12.04 Å at 91° (1.45 nm²) that is 25 Å high.", "dft": "Plane-wave PAW DFT in our DFT code, with a cutoff of 540 eV (around which the plane waves fade out), the Γ point alone, Gaussian smearing of 0.01 eV and a dipole correction. Each gas is one molecule in a box, at the same cutoff. Structures were converged on r²SCAN+rVV10's own forces, to 0.03 eV/Å unless a doubt says otherwise, by our optimiser, in which a learned potential only chooses the next point. Each energy is then a single point with a search for lower electronic states, magnetic ones included. The values in HSE06-D3(BJ), rev-vdW-DF2, RPBE and ωB97M-V are such single points on r²SCAN+rVV10's structures, and not those methods' own minima or saddles. RPBE has no dispersion term, so can put a state that dispersion binds, as it does a large adsorbed molecule, far too high.", "search": "Paths were searched with the potential PET-MAD (PET-MAD-S 1.6, learned from r²SCAN without spin), with D3(BJ) added. From 6 choices of reacting atoms it relaxed 224 poses with the bonds half made, tried to climb from 32 of them to saddles, and drove the bonds from 20 other starts, and found 47 paths, repeats included. A second learned potential made 155 further searches for saddles. 5 of the lowest paths were then tried in DFT. The record gives one that runs downhill from the gas if there is one, and otherwise the lowest, preferring those without side reactions. Each saddle has a negative curvature in DFT, and was followed down on both sides. A lower path, or another reaction altogether, may exist.", "clusters": "A value “on a cluster” is the slab's in ωB97M-V, plus the named method's less ωB97M-V's on H5GeI3O2Si, which is cut from each structure around the reacting atoms, with H on its 4 cut bonds. A gas is its own cluster. Those runs are our DFT code's, all-electron and scalar-relativistic, with the functionals in x2c-TZVPPall with added diffuse functions, and with no counterpoise correction. CCSD(T) is on restricted Hartree–Fock orbitals, with a frozen core and frozen natural orbitals, in x2c-TZVPPall, and MP2 adds the step to x2c-QZVPPall with diffuse functions, without extrapolating. Whatever the cluster leaves out, such as most of a molecule's binding by dispersion, stays the hybrid's. As a test of the cut, the change from r²SCAN+rVV10 to ωB97M-V in the barrier differs by 0.01 eV between cluster and slab, or 1% of that value.", "zero_point_terms": "They are harmonic, from the vibrations of 8 atoms at and around the reacting bonds, with all the others held. Each is for r²SCAN+rVV10's own states, and needn't suit a method whose value is between others.", "warnings": "The optimiser's points go through the program's interface for dynamics, which can warn of a trajectory's energy whenever the search jumps to an unrelated structure. A real change of electronic state at a given structure shows against its single point, and is then listed as a doubt."}, "known_errors": ["This sort of step missed our check against measurements. Against 4 measured apparent activation energies, of silanes with silica's OH and of water with Al–CH₃, with zero-point terms added, r²SCAN+rVV10 was off by 0.27 eV on average (31% of their mean size), and too low in 2. On the same structures the error was 0.26 eV (30%) in HSE06-D3(BJ), 0.28 eV (33%) in rev-vdW-DF2, 0.48 eV (56%) in RPBE. Of 5 differences over 0.3 eV between those cases, r²SCAN+rVV10 had the right sign in 3, and was off by 0.45 eV (55%) on average. One reference was measured in supercritical CO₂, and one is our slope through two measured rates. No barrier of a metal precursor, or on a nitride, was checked. As a rough test of energies, one molecule's ligand exchanges in r²SCAN+rVV10 released this share of a whole cycle's measured heat, which includes the film's condensation: 72% for Al₂O₃.", "In 97 random steps of this kind, searched with one potential, a second search with twice the tries found a path more than 0.1 eV lower, or one with no barrier, in 16, where barriers averaged 0.9 eV. Three slower ones hadn't ended, and neither search can find a mechanism that wasn't among its routes.", "On our structures, mostly of non-metals, VASP's single points repeated 133 of r²SCAN+rVV10's barriers to 0.008 eV on average (1% of their mean size), and 159 reaction energies to 0.012 eV (1%). A finer k-mesh moved such values by under 0.01 eV on average (under 1%), and by 0.17 eV at most.", "Energies are electronic ones, extrapolated to no smearing, with no zero-point, thermal or entropy terms and no spin–orbit coupling. They hold for this slab and coverage, and the slab's size wasn't varied for this case."], "reacting_bonds": {"site_and_mechanism": "at an OH bonded to one Si, with that group's own hydrogen", "bonds_to_form": ["H97–I102", "Ge101–O96"], "bonds_to_break": ["O96–H97", "Ge101–I102"]}, "outcome": "One saddle was found on the path.", "values": [{"quantity": "barrier", "definition": "The energy of the saddle less that of the surface before the step. The path itself starts 0.15 eV above the latter, and no barrier between those two was calculated.", "eV": {"r²SCAN+rVV10": 1.44, "CCSD(T) on a cluster": 1.59, "HSE06-D3(BJ)": 1.58, "rev-vdW-DF2": 1.45, "RPBE": 1.56, "ωB97M-V": 1.53}, "agreement": "The slab's 4 methods with dispersion span 0.14 eV, or 10% of r²SCAN+rVV10's value.", "zero_point_term_to_add_eV": {"r²SCAN+rVV10": -0.05}}, {"quantity": "reverse barrier", "definition": "The energy of the saddle less that of the path's end.", "eV": {"r²SCAN+rVV10": 0.7, "CCSD(T) on a cluster": 0.96, "HSE06-D3(BJ)": 0.77, "rev-vdW-DF2": 0.67, "RPBE": 0.53, "ωB97M-V": 0.85}, "agreement": "The slab's 4 methods with dispersion span 0.18 eV, or 26% of r²SCAN+rVV10's value.", "zero_point_term_to_add_eV": {"r²SCAN+rVV10": 0.07}}, {"quantity": "reaction energy", "definition": "The energy of the products apart less that of the surface before the step. It's negative where the step releases energy. The surface after was relaxed from this path's end, and may not be in its lowest form.", "eV": {"r²SCAN+rVV10": 1.08, "CCSD(T) on a cluster": 0.99, "HSE06-D3(BJ)": 1.27, "rev-vdW-DF2": 1.07, "RPBE": 0.8, "ωB97M-V": 1.03}, "agreement": "The slab's 4 methods with dispersion agree on the sign, and span 0.24 eV, or 22% of r²SCAN+rVV10's value. RPBE, without dispersion, has the same sign as r²SCAN+rVV10.", "zero_point_term_to_add_eV": {"r²SCAN+rVV10": -0.15}}, {"quantity": "reaction energy before anything leaves", "definition": "The energy of the path's end less that of the surface before the step.", "eV": {"r²SCAN+rVV10": 0.75, "CCSD(T) on a cluster": 0.63, "HSE06-D3(BJ)": 0.81, "rev-vdW-DF2": 0.78, "RPBE": 1.03, "ωB97M-V": 0.67}, "agreement": "The slab's 4 methods with dispersion agree on the sign, and span 0.14 eV, or 19% of r²SCAN+rVV10's value. RPBE, without dispersion, has the same sign as r²SCAN+rVV10.", "zero_point_term_to_add_eV": {"r²SCAN+rVV10": -0.12}}, {"quantity": "desorption energy of what leaves", "definition": "The energy of the products apart less that of the path's end. It includes the surface's relaxation afterwards, and no barrier to it was searched for.", "eV": {"r²SCAN+rVV10": 0.33, "CCSD(T) on a cluster": 0.35, "HSE06-D3(BJ)": 0.46, "rev-vdW-DF2": 0.29, "RPBE": -0.23, "ωB97M-V": 0.35}, "agreement": "The slab's 4 methods with dispersion agree on the sign, and span 0.17 eV, or 52% of r²SCAN+rVV10's value. RPBE, without dispersion, has the opposite sign to r²SCAN+rVV10.", "zero_point_term_to_add_eV": {"r²SCAN+rVV10": -0.03}}], "rate_constants": {"about": "log₁₀ of rates in s⁻¹ over one saddle at one site, by harmonic transition-state theory. Each takes its method's energies, and r²SCAN+rVV10's quantum vibrations of the atoms that the zero-point terms cover, with those under 50 cm⁻¹ raised to that. The spread is that of the methods with dispersion. It isn't the whole error, since tunnelling, other paths, anharmonic motion and the other atoms' entropy are left out. None is given where a barrier is too low for the theory, or from a molecule that the method binds by under 3kT. They haven't been checked against measurements, and aren't rates of growth or etching.", "tables": [{"of": "From the surface before the step over the saddle.", "rates": [{"celsius": 100, "log10_per_second": {"r²SCAN+rVV10": -6.7, "CCSD(T) on a cluster": -8.8, "HSE06-D3(BJ)": -8.6, "rev-vdW-DF2": -6.9, "RPBE": -8.3, "ωB97M-V": -7.8}, "spread_in_decades": 2.1}, {"celsius": 200, "log10_per_second": {"r²SCAN+rVV10": -2.8, "CCSD(T) on a cluster": -4.4, "HSE06-D3(BJ)": -4.2, "rev-vdW-DF2": -2.9, "RPBE": -4.1, "ωB97M-V": -3.7}, "spread_in_decades": 1.6}, {"celsius": 300, "log10_per_second": {"r²SCAN+rVV10": -0.2, "CCSD(T) on a cluster": -1.6, "HSE06-D3(BJ)": -1.4, "rev-vdW-DF2": -0.3, "RPBE": -1.3, "ωB97M-V": -1.0}, "spread_in_decades": 1.4}, {"celsius": 400, "log10_per_second": {"r²SCAN+rVV10": 1.6, "CCSD(T) on a cluster": 0.4, "HSE06-D3(BJ)": 0.5, "rev-vdW-DF2": 1.5, "RPBE": 0.6, "ωB97M-V": 0.9}, "spread_in_decades": 1.2}]}, {"of": "Backwards from the path's end over the saddle. The molecule can desorb instead, so this doesn't rank gases by how readily they react.", "rates": [{"celsius": 100, "log10_per_second": {"r²SCAN+rVV10": 1.4, "CCSD(T) on a cluster": -2.2, "HSE06-D3(BJ)": 0.4, "rev-vdW-DF2": 1.7, "RPBE": null, "ωB97M-V": -0.7}, "spread_in_decades": 3.9}, {"celsius": 200, "log10_per_second": {"r²SCAN+rVV10": 3.5, "CCSD(T) on a cluster": 0.7, "HSE06-D3(BJ)": 2.7, "rev-vdW-DF2": 3.7, "RPBE": null, "ωB97M-V": 1.8}, "spread_in_decades": 3.0}, {"celsius": 300, "log10_per_second": {"r²SCAN+rVV10": 4.9, "CCSD(T) on a cluster": 2.5, "HSE06-D3(BJ)": 4.2, "rev-vdW-DF2": 5.1, "RPBE": null, "ωB97M-V": 3.5}, "spread_in_decades": 2.6}, {"celsius": 400, "log10_per_second": {"r²SCAN+rVV10": 5.8, "CCSD(T) on a cluster": 3.8, "HSE06-D3(BJ)": 5.3, "rev-vdW-DF2": 6.0, "RPBE": null, "ωB97M-V": 4.6}, "spread_in_decades": 2.2}]}]}, "notes": ["A separate search over sites and conformers found no product of this equation alone that lies more than 0.05 eV below this path's."], "states": {"about": "All of these are r²SCAN+rVV10's, unless a key names another method. An atom's number is its place in the cell, and a bonded neighbour is any atom within about 1.3 times the sum of the covalent radii, which at a saddle can be a mere contact. Energies count from the surface before the step, with any arriving gas far away. An imaginary wavenumber is from DFT's curvature along a direction that the optimiser's model gave, so its size is a lower limit. Stiff vibrations are the harmonic ones above 1300 cm⁻¹, of the atoms around the reacting bonds alone. A slab's gap and edges are those of the whole thin slab at its k-points, surface states and underside included, so they aren't the material's own. Where a molecule has no bound empty level, its LUMO is a state of its box. The dipole is the whole cell's, and is positive where its positive end is on top.", "in_order": [{"state": "the surface before the step", "is": "a minimum", "energy_eV": 0.0, "lengths_Å": {"H97–I102": 3.24, "Ge101–O96": 4.19, "O96–H97": 0.97, "Ge101–I102": 2.52}, "stiff_vibrations_per_cm": [3689], "bonded_neighbours_Å": {"O96": "H97 0.97, Si72 1.63", "H97": "O96 0.97", "Ge101": "O100 1.77, I103 2.49, I104 2.49, I102 2.52", "I102": "Ge101 2.52"}, "bader_charges_e": {"O96": -1.45, "H97": 0.63, "Ge101": 1.38, "I102": -0.25}, "gap_eV": {"r²SCAN+rVV10": 3.14, "HSE06-D3(BJ)": 3.89}, "band_edges_from_the_vacuum_eV": {"r²SCAN+rVV10": {"highest_filled": -7.24, "lowest_empty": -4.1}, "HSE06-D3(BJ)": {"highest_filled": -7.69, "lowest_empty": -3.8}}, "dipole_e_Å": -0.31}, {"state": "the path's start", "is": "a minimum", "energy_eV": 0.15, "lengths_Å": {"H97–I102": 4.21, "Ge101–O96": 4.26, "O96–H97": 0.97, "Ge101–I102": 2.54}}, {"state": "the saddle", "is": "a saddle", "energy_eV": 1.44, "lengths_Å": {"H97–I102": 2.12, "Ge101–O96": 1.93, "O96–H97": 1.06, "Ge101–I102": 3.4}, "angles_deg": {"O96–H97–I102": 152, "Ge101–I102–H97": 43, "H97–O96–Ge101": 100, "I102–Ge101–O96": 64}, "imaginary_wavenumber_per_cm": 43, "stiff_vibrations_per_cm": [2153], "bonded_neighbours_Å": {"O96": "H97 1.06, Si72 1.70, Ge101 1.93", "H97": "O96 1.06", "Ge101": "O100 1.78, O96 1.93, I103 2.48, I104 2.48", "I102": "none"}, "bader_charges_e": {"O96": -1.41, "H97": 0.56, "Ge101": 1.63, "I102": -0.57}, "gap_eV": {"r²SCAN+rVV10": 1.67, "HSE06-D3(BJ)": 2.34}, "dipole_e_Å": -0.72}, {"state": "the path's end", "is": "a minimum", "energy_eV": 0.75, "lengths_Å": {"H97–I102": 1.63, "Ge101–O96": 1.79, "O96–H97": 3.33, "Ge101–I102": 5.57}, "stiff_vibrations_per_cm": [2196], "bonded_neighbours_Å": {"O96": "Si72 1.64, Ge101 1.79", "H97": "I102 1.63", "Ge101": "O100 1.76, O96 1.79, I103 2.48, I104 2.49", "I102": "H97 1.63"}, "bader_charges_e": {"O96": -1.47, "H97": 0.0, "Ge101": 1.75, "I102": 0.02}, "gap_eV": {"r²SCAN+rVV10": 2.99, "HSE06-D3(BJ)": 3.75}, "dipole_e_Å": -0.35}, {"state": "the surface after the step", "is": "a minimum", "lengths_Å": {"Ge101–O96": 1.79}, "bonded_neighbours_Å": {"O96": "Si72 1.65, Ge101 1.79", "Ge101": "O100 1.76, O96 1.79, I103 2.48, I104 2.49"}, "bader_charges_e": {"O96": -1.47, "Ge101": 1.75}, "gap_eV": {"r²SCAN+rVV10": 3.71, "HSE06-D3(BJ)": 4.48}, "band_edges_from_the_vacuum_eV": {"r²SCAN+rVV10": {"highest_filled": -7.32, "lowest_empty": -3.61}, "HSE06-D3(BJ)": {"highest_filled": -7.79, "lowest_empty": -3.31}}, "dipole_e_Å": -0.34}, {"state": "the leaving gas", "is": "a molecule of HI", "lengths_Å": {"H97–I102": 1.61}, "stiff_vibrations_per_cm": [2319], "bonded_neighbours_Å": {"H97": "I102 1.61", "I102": "H97 1.61"}, "bader_charges_e": {"H97": -0.06, "I102": 0.06}, "homo_lumo_gap_eV": {"r²SCAN+rVV10": 5.62, "HSE06-D3(BJ)": 6.2}}]}, "structures": {"about": "Positions in Å of the reacting groups and the atoms that hold them, with the vacuum along +z. The slab is periodic in its plane, so two bonded atoms may be printed a cell apart. The minima and saddles are r²SCAN+rVV10's.", "the path's start": "Si72 8.21 6.40 14.73; O96 8.32 5.07 15.61; H97 7.59 4.44 15.70; O100 11.36 5.27 15.78; Ge101 12.29 4.59 17.08; I102 10.62 3.12 18.30; I103 14.12 3.20 16.10; I104 13.15 6.35 18.62", "the saddle": "Si72 8.25 6.72 14.69; O96 8.34 5.45 15.81; H97 7.48 5.32 16.42; O100 11.01 5.43 15.91; Ge101 9.73 5.35 17.14; I102 6.54 4.99 18.29; I103 10.30 3.24 18.31; I104 9.84 7.46 18.44", "the path's end": "Si72 8.26 6.56 14.73; O96 8.40 5.27 15.74; H97 5.33 6.47 15.25; O100 11.15 5.44 15.92; Ge101 9.73 5.25 16.94; I102 4.46 5.10 15.12; I103 9.97 3.11 18.17; I104 9.45 7.16 18.50"}, "run_times": ["search for the lowest product with the learned potential PET-MAD and D3(BJ), 2 runs (104 to 106 atoms): 490 to 653 s each on 16 vCPUs (AMD EPYC).", "first guesses at the step's saddles with the learned potential PET-MAD and D3(BJ), 2 runs (104 to 106 atoms): 411 to 726 s each on 16 vCPUs (AMD EPYC).", "relaxations with a learned potential, and not DFT, 2 runs (102 to 104 atoms): 21 to 37 s each on one shared H100.", "checks of the proposed structures with the learned potential PET-MAD and D3(BJ), 3 runs (104 to 106 atoms): 67 to 167 s each on 8 vCPUs (AMD EPYC).", "r²SCAN+rVV10 relaxation in our DFT code, with the learned potential PET-MAD choosing the steps, 11 runs (101 to 104 atoms): 43 to 173 s each on 16 vCPUs (AMD EPYC, Intel Xeon).", "r²SCAN+rVV10 single point in our DFT code, with a search for lower electronic states, 14 runs (101 to 104 atoms): 39 to 191 s each on 16 vCPUs (AMD EPYC, Intel Xeon).", "r²SCAN+rVV10 relaxation of a molecule in our DFT code, with the learned potential PET-MAD choosing the steps, 2 runs (2 to 5 atoms): 21 to 55 s each on 8 vCPUs (AMD EPYC, Intel Xeon).", "r²SCAN+rVV10 single point of a molecule in our DFT code, with a search for lower electronic states, 2 runs (2 to 5 atoms): 51 to 79 s each on 8 vCPUs (Intel Xeon).", "search for the step's paths with the learned potential PET-MAD and D3(BJ) (104 atoms): 4,372 s on 16 vCPUs (AMD EPYC).", "searches for saddles and their ends with a learned potential, and not DFT, 3 runs (104 atoms): 27 to 179 s each on one shared H100.", "turning groups about their bonds, with no energies: 3 s on 4 vCPUs (AMD EPYC).", "r²SCAN+rVV10 search for saddles and their ends in our DFT code, with the learned potential PET-MAD choosing the steps (104 atoms): 852 s on 16 vCPUs (AMD EPYC).", "rev-vdW-DF2 single point of a molecule in our DFT code, with a search for lower electronic states (2 atoms): 18 s on 8 vCPUs (AMD EPYC).", "RPBE single point of a molecule in our DFT code, with a search for lower electronic states (2 atoms): 10 s on 8 vCPUs (AMD EPYC).", "HSE06-D3(BJ) single point of a molecule in our DFT code, with a search for lower electronic states (2 atoms): 20 s on 8 vCPUs (AMD EPYC).", "ωB97M-V single point of a molecule in our DFT code, with a search for lower electronic states (2 atoms): 60 s on 8 vCPUs (AMD EPYC).", "rev-vdW-DF2 single point in our DFT code, with a search for lower electronic states (104 atoms): 81 s on 16 vCPUs (Intel Xeon).", "RPBE single point in our DFT code, with a search for lower electronic states (104 atoms): 19 s on 16 vCPUs (AMD EPYC).", "HSE06-D3(BJ) single point in our DFT code, with a search for lower electronic states (104 atoms): 16 s on one H100.", "ωB97M-V single point in our DFT code, with a search for lower electronic states (104 atoms): 28 s on one H100.", "rev-vdW-DF2 single points on 3 structures in our DFT code, with a search for lower electronic states (104 atoms): 109 s on 16 vCPUs (AMD EPYC).", "RPBE single points on 3 structures in our DFT code, with a search for lower electronic states (104 atoms): 79 s on 16 vCPUs (AMD EPYC).", "HSE06-D3(BJ) single points on 3 structures in our DFT code, with a search for lower electronic states (104 atoms): 43 s on one H100.", "ωB97M-V single points on 3 structures in our DFT code, with a search for lower electronic states (104 atoms): 82 s on one H100.", "r²SCAN+rVV10 force constants by finite differences in our DFT code, 4 runs (102 to 104 atoms): 282 to 439 s each on 16 vCPUs (AMD EPYC).", "r²SCAN+rVV10 force constants by finite differences in our DFT code (2 atoms): 88 s on 8 vCPUs (Intel Xeon).", "single points of a molecule or a capped cluster in HSE06-D3(BJ), ωB97M-V, r²SCAN+rVV10, in a triple-zeta basis, in our DFT code, 5 runs (2 to 12 atoms): 13 to 29 s each on 8 vCPUs (AMD EPYC, Intel Xeon).", "CCSD(T) of a molecule or a capped cluster in a triple-zeta basis, with MP2 in a quadruple-zeta one, in our DFT code, 3 runs (12 atoms): 36 to 43 s each on 32 vCPUs (AMD EPYC).", "CCSD(T) of a molecule or a capped cluster in a triple-zeta basis, with MP2 in a quadruple-zeta one, in our DFT code (10 atoms): 82 s on 16 vCPUs (Intel Xeon).", "CCSD(T) of a molecule or a capped cluster in a triple-zeta basis, with MP2 in a quadruple-zeta one, in our DFT code (2 atoms): 18 s on 8 vCPUs (Intel Xeon)."]}